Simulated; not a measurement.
{"formula": "Sr2ZnBi2", "space_group": "Pbcm", "property": "effective masses", "method": {"name": "r²SCAN+rVV10 without spin–orbit coupling or phonons, as the bare bands' conductivity masses, averaged over each edge's carriers at 300 K", "program": "The DFT code and BoltzTraP2 26.3.1", "known_error": "In our tests on two lead chalcogenides, of whose gaps spin–orbit coupling takes much, masses without it were about four times the measured ones or more."}, "notes": ["A carrier's mass is the harmonic mean over directions.", "The distance to the next band is the least at one k-point, among the states within 0.1 eV of the edge.", "Coordinates of k are in the reciprocal axes of the conventional cell.", "The remaining notes are on the crystal's structure and ground state.", "The ground state's two gaps alone don't show whether spin–orbit coupling has inverted the bands.", "Without spin–orbit coupling, the gap in r²SCAN+rVV10 of a compound of Pb, Bi or Po can be far wider than the real one, as it is in PbTe and Bi₂Te₃.", "With spin–orbit coupling a gap in r²SCAN+rVV10 is usually too narrow, unless the bands are inverted, so it needn't be nearer the real one than the gap without."], "caution": "Some of these results are doubtful; see the notes after them.", "values": {"electron_mass_mₑ": 0.75, "electron_masses_by_direction_mₑ": {"along c": 0.49, "along a": 0.93, "along b": 1.1}, "electron_density_of_states_mass_mₑ": 1.8, "effective_density_of_conduction_states_at_300_K_per_cm3": 6.3e+19, "conduction_bottom_at": "near k = (0, 0, 0.48)", "distance_to_the_next_conduction_band_eV": 0.0, "hole_mass_mₑ": 0.16, "hole_masses_by_direction_mₑ": {"along b": 0.07, "along a": 0.37, "along c": 0.59}, "hole_density_of_states_mass_mₑ": 0.23, "effective_density_of_valence_states_at_300_K_per_cm3": 2.7e+18, "valence_top_at": "Γ", "distance_to_the_next_valence_band_eV": 0.14}, "structure": {"cell": {"a": 9.45, "b": 8.188, "c": 8.634}, "sites": [["Sr", "4c", 0.1065, 0.25, 0], ["Sr", "4c", 0.6372, 0.25, 0], ["Zn", "4d", 0.3812, 0.0804, 0.25], ["Bi", "4d", 0.1304, 0.9282, 0.25], ["Bi", "4d", 0.3673, 0.4132, 0.25]], "relaxed_in": "r²SCAN+rVV10", "starting_structure": "a calculated one from the Alexandria database"}, "ground_state": {"method": "r²SCAN+rVV10", "program": "dft", "energy_above_hull_meV_per_atom": 0, "magnetic_order": "none"}, "notes_on_the_results": {"notes": ["Spin–orbit coupling, which is left out, takes much of HSE06's gap, so the real masses may be far from these, and even several times lighter.", "HSE06 puts the conduction bottom at Γ, so the electrons' masses may differ from these.", "Spin–orbit coupling may invert these bands, which would make these masses false."]}, "run_times": {"this_property": ["r²SCAN+rVV10 single point with band energies, 6 runs (20 atoms, 36 k-points): from 16 s (bands at 26 k-points) to 94 s (bands at 320 k-points) on 16 vCPUs (AMD EPYC), summing to 5.2 min.", "r²SCAN+rVV10 single point with band energies (20 atoms, 36 k-points, bands at 1 k-point): 23 s on 4 vCPUs (AMD EPYC).", "BoltzTraP2, band interpolation and Boltzmann transport (20 atoms, 6 bands, 648 irreducible k-points): 8 s on 4 vCPUs (Intel Xeon).", "Together these used 86 vCPU-minutes."]}}